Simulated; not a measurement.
{"formula": "Sr(OH)I", "space_group": "Pnma", "property": "elastic stiffness", "method": {"name": "r²SCAN, from the stresses under strains of about 1% with the atoms relaxed, at 0 K", "program": "dft", "known_error": "In our tests of r²SCAN on semiconductors and insulators without moments, the bulk modulus was typically 6% from the measured one (167 crystals), and the shear modulus 4%, mostly too high (57)."}, "notes": ["The constants are the independent ones, in Voigt's notation, with x along a and y in the plane of a and b.", "The first three moduli are a polycrystal's, as Hill's means of Reuss's and Voigt's bounds, and they give the sound speeds and the Debye temperature. The hydrostatic bulk modulus is a single crystal's, in the limit of zero pressure. The minimum conductivity is Cahill's estimate of what vibrations alone would carry in the same solid fully disordered, at high temperature, and isn't the crystal's.", "An elastically stable crystal can still have unstable vibrations.", "The values leave out spin–orbit coupling.", "The remaining notes are on the crystal's structure and ground state.", "The gap in r²SCAN is typically 20 to 30% too narrow, by our tests.", "With spin–orbit coupling a gap in r²SCAN is usually too narrow, so it needn't be nearer the real one than the gap without."], "values": {"bulk_modulus_GPa": 26.1, "shear_modulus_GPa": 13.0, "young_modulus_GPa": 33.3, "poisson_ratio": 0.29, "elastically_stable": true, "elastic_constants_GPa": {"C11": 50.0, "C12": 12.8, "C13": 16.4, "C22": 63.2, "C23": 16.5, "C33": 35.1, "C44": 10.8, "C55": 12.9, "C66": 9.7}, "density_g_per_cm3": 4.3, "hydrostatic_bulk_modulus_GPa": 25.5, "bulk_modulus_bounds_GPa": [25.5, 26.6], "shear_modulus_bounds_GPa": [12.4, 13.5], "universal_anisotropy_index": 0.5, "bulk_over_shear_modulus": 2.01, "young_moduli_along_x_y_z_GPa": [41.9, 54.8, 27.2], "linear_compressibilities_along_x_y_z_per_TPa": [11.6, 8.5, 19.1], "longitudinal_sound_speed_km_per_s": 3.17, "transverse_sound_speed_km_per_s": 1.74, "mean_sound_speed_km_per_s": 1.93, "debye_temperature_K": 205, "minimum_lattice_thermal_conductivity_W_per_m_K": 0.47}, "structure": {"cell": {"a": 7.754, "b": 4.26, "c": 10.823}, "sites": [["Sr", "4c", 0.1779, 0.25, 0.0792], ["O", "4c", 0.3678, 0.25, 0.4692], ["H", "4c", 0.2834, 0.25, 0.4037], ["I", "4c", 0.4736, 0.25, 0.8203]], "relaxed_in": "r²SCAN", "starting_structure": "a calculated one from the Materials Project"}, "ground_state": {"method": "r²SCAN", "program": "dft", "energy_above_hull_meV_per_atom": 0, "magnetic_order": "none"}, "run_times": {"this_property": ["r²SCAN relaxation in a fixed cell for the elastic constants, 3 runs (16 atoms, 60 k-points): from 12 s (4 steps) to 25 s (5 steps) on 16 vCPUs, summing to 49 s.", "r²SCAN relaxation in a fixed cell for the elastic constants, 4 runs (16 atoms, 60 k-points): from 24 s (2 steps) to 2.2 min (4 steps) on 4 vCPUs, summing to 3.5 min.", "Together these used 27 vCPU-minutes."]}}